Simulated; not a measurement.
{"formula": "GdY2Mg3ZnTl2", "space_group": "Amm2", "property": "magnetic ground state among collinear orders", "method": {"name": "r²SCAN", "program": "dft", "known_error": "On compounds whose moments are Gd's in our tests, it told rightly whether a magnet has a net moment or is an antiferromagnet in 74 of 88, and gave a net moment to 14 of the 68 antiferromagnets. Its competing phases and elements may have used any of our builds. Put on one zero, their energies agreed within 0.13 meV per atom in nine of ten, but about one magnetic run in fifty ended in another state."}, "notes": ["The moments are spins alone, and a site's is that within a sphere whose radius is about 0.4 of its atom's shortest bond.", "The values with spin–orbit coupling rest on a further run, with no atom moved and the spins started along c. All the others leave it out.", "r²SCAN can choose the wrong magnetic order in a metal."], "caution": "Some of these results are doubtful; see the notes after them.", "values": {"magnetic_order": "antiferromagnetic", "kind_of_order_is_decided_in_this_method": true, "net_moment_μB_per_formula_unit": 0.0, "site_moments_μB": {"Gd": [7.2, -7.2]}, "with_spin_orbit": {"sizes_of_spin_moments_μB": {"Gd": 7.17}}, "without_it_on_the_same_k_points": {"sizes_of_spin_moments_μB": {"Gd": 7.2}}, "list_of_orders": [{"order": "the ground state's order (spins opposed in none of the Gd–Gd pairs at 4.56 Å, all at 7.46 Å and half at 7.50 Å)", "energy_meV_per_magnetic_atom": -12.2}, {"order": "spins opposed in none of the Gd–Gd pairs at 4.56 Å, none at 7.46 Å and all at 7.50 Å", "energy_meV_per_magnetic_atom": -10.2}, {"order": "spins opposed in all of the Gd–Gd pairs at 4.56 Å, all at 7.46 Å and half at 7.50 Å", "energy_meV_per_magnetic_atom": -8.3}, {"order": "spins opposed in all of the Gd–Gd pairs at 4.56 Å, none at 7.46 Å and all at 7.50 Å", "energy_meV_per_magnetic_atom": -3.4}, {"order": "parallel spins", "energy_meV_per_magnetic_atom": 0}]}, "structure": {"cell": {"a": 4.558, "b": 13.02, "c": 7.46}, "sites": [["Gd", "2a", 0, 0, 0], ["Y", "4d", 0, 0.2073, 0.3784], ["Mg", "2b", 0.5, 0, 0.3495], ["Mg", "4e", 0.5, 0.1173, 0.7024], ["Zn", "2a", 0, 0, 0.5826], ["Tl", "4e", 0.5, 0.1676, 0.0858]], "relaxed_in": "r²SCAN", "starting_structure": "a calculated one from the Open Quantum Materials Database"}, "ground_state": {"method": "r²SCAN", "program": "dft", "energy_above_hull_meV_per_atom": 0}, "notes_on_the_results": {"notes": ["By their coarse meshes of k-points, the list's energies can be several meV off.", "Spins are parallel out to 4.56 Å, and opposed in all of the Gd–Gd pairs at 7.46 Å and in half at 7.50 Å. The spins form alternating (011) layers, 6.5 Å apart.", "This is the lowest state found from six collinear starts. The list's distances and energies, per Gd, are from rougher runs with fewer k-points, on the structure relaxed from parallel spins. With the full k-points, and relaxed only where that promised a gain, this state lies 14.1 meV per Gd below parallel spins. Relaxing this order promised next to no gain, so its structure is the one to which the parallel start relaxed. The list leaves out further states, from +2.1 up."]}}